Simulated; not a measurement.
{"formula": "Ti5In3", "space_group": "Cmmm", "property": "magnetic ground state among collinear orders", "method": {"name": "r²SCAN", "program": "dft", "known_error": "On metals with no moment on V to Ni or in an f shell in our tests, it told rightly whether a magnet has a net moment or is an antiferromagnet in 4 of 7, gave moments to 7 of 18 that have no magnetic order, and made weak magnets' moments several times too large. Its competing phases and elements may have used any of our builds. Put on one zero, their energies agreed within 0.13 meV per atom in nine of ten, but about one magnetic run in fifty ended in another state."}, "notes": ["The moments are spins alone, and a site's is that within a sphere whose radius is about 0.4 of its atom's shortest bond.", "A label such as Ti1 counts that element's sites, in the structure's order.", "The polarisation is averaged over about 0.1 eV.", "r²SCAN can give a metal moments that are too large, or that the real one lacks, and can choose the wrong order."], "caution": "Some of these results are doubtful; see the notes after them.", "values": {"magnetic_order": "ferromagnetic", "kind_of_order_is_decided_in_this_method": true, "net_moment_μB_per_formula_unit": 5.67, "magnetisation_T": 0.44, "site_moments_μB": {"Ti1": 0.88, "Ti2": 0.77, "Ti3": 1.1, "In2": -0.04}, "spin_polarisation_at_fermi_level_percent": 7, "list_of_orders": [{"order": "parallel spins", "energy_meV_per_magnetic_atom": 0}, {"order": "spins opposed in all of the Ti3–Ti3 pairs at 4.03 Å (1.2 μB on only 2/5 of the Ti)", "energy_meV_per_magnetic_atom": 12.3}, {"order": "spins opposed in half of the Ti1–Ti3 pairs at 2.92 Å, all of the Ti1–Ti2 pairs at 3.07 Å and all of the Ti3–Ti3 pairs at 4.03 Å", "energy_meV_per_magnetic_atom": 14.0}, {"order": "spins opposed in all of the Ti1–Ti3 pairs at 2.92 Å, all of the Ti1–Ti2 pairs at 3.07 Å and none of the Ti3–Ti3 pairs at 4.03 Å (0.4 to 1.0 μB on Ti)", "energy_meV_per_magnetic_atom": 33}]}, "structure": {"cell": {"a": 8.664, "b": 8.676, "c": 4.03}, "sites": [["Ti", "2a", 0, 0, 0], ["Ti", "4e", 0.25, 0.25, 0], ["Ti", "4j", 0, 0.2431, 0.5], ["In", "2b", 0.5, 0, 0], ["In", "4h", 0.2413, 0, 0.5]], "relaxed_in": "r²SCAN", "starting_structure": "a calculated one from the Alexandria database"}, "ground_state": {"method": "r²SCAN", "program": "dft", "energy_above_hull_meV_per_atom": 26}, "notes_on_the_results": {"notes": ["By their coarse meshes of k-points, the list's energies can be several meV off.", "Learned potentials relaxed some other structures of this formula and put them higher, and DFT didn't calculate them, so one may still be lower.", "This is the lowest state found from 18 collinear starts. The list's distances and energies, per Ti, are from rougher runs with fewer k-points, on the structure relaxed from parallel spins. With the two compared states relaxed and with the full k-points, the best other state lies 11.6 meV per Ti higher. The list leaves out further states, from +25 up."]}}